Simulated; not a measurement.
{"formula": "La2CuAuAl6", "space_group": "P4mm", "property": "electric field gradients and quadrupole couplings", "method": {"name": "r²SCAN", "program": "dft", "known_error": "In our tests on 74 crystals, 83 quadrupole couplings of various elements lay typically 10% from the measured ones, and within 25% four times in five, though small ones can be far off."}, "notes": ["Spin–orbit coupling is left out, which can move the gradients at and beside Au. In our tests it moved some heavy elements' by next to nothing, and Bi's in Bi₂Se₃ by over half."], "caution": "Some of these results are doubtful; see the notes after them.", "structure": {"cell": {"a": 4.328, "c": 10.797}, "sites": [["La", "1a", 0, 0, 0], ["La", "1b", 0.5, 0.5, 0.4919], ["Cu", "1a", 0, 0, 0.3568], ["Au", "1b", 0.5, 0.5, 0.8604], ["Al", "1a", 0, 0, 0.5816], ["Al", "1b", 0.5, 0.5, 0.0936], ["Al", "2c", 0.5, 0, 0.2451], ["Al", "2c", 0.5, 0, 0.7344]], "relaxed_in": "r²SCAN", "starting_structure": "a calculated one from the Materials Project"}, "values": {"sites": null}, "ground_state": {"method": "r²SCAN", "program": "dft", "energy_above_hull_meV_per_atom": 2, "magnetic_order": "none"}, "notes_on_the_results": {"notes": ["The gradients are for atoms at rest. Vzz is the tensor's principal value of largest size, in 10²¹ V/m², and η its asymmetry. C_Q is the size of eQVzz/h, for ¹⁹⁷Au, which has spin 3/2 and Q = +547 mb (Stone, IAEA, INDC(NDS)-0833, 2021). A site's number counts its element's sites in the structure's order. None is given as a value, since a gradient at Au didn't settle.", "The gradient at Au didn't settle, since its Vzz of about +0.15 changes by 0.17 on a coarser mesh of k-points.", "Vzz at other sites: La1 +6.46, La2 +6.39, Cu −0.04, Al1 −0.62, Al2 −0.27, Al3 +2.02, Al4 +1.91.", "At another element's site that isn't called unsure, a coarser mesh of k-points may change the gradient by up to a quarter, or by 0.04 × 10²¹ V/m² where it is small."]}, "run_times": {"this_property": ["r²SCAN single point with electric field gradients, 2 runs (10 atoms, 800 eV cutoff): 61 s (968 k-points) and 97 s (1,960 k-points) on 16 vCPUs (AMD EPYC)."]}}